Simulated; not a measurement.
{"material": "amorphous Hf₇₈Nb₁₅Al₇ oxide", "family": "amorphous high-κ oxides", "design": {"base": "Hf", "second": "Nb", "second_percent": 15, "third": "Al", "third_percent": 7, "fourth": null, "fourth_percent": 0, "nitrogen": 0}, "nominal_atomic_percent": {"Al": 2.3, "Hf": 25.66, "Nb": 4.93, "O": 67.11}, "method": "One cell of this glass, which learned potentials quenched from the melt and DFT then relaxed. One cell's values scatter about the glass's. Springs kept the hot anions from pairing. So fast a quench leaves more disorder than a real glass has, and the composition may really crystallise or unmix. VASP then calculated the cells in r²SCAN+rVV10 at one k-point, without spin. A cell counts as relaxed if no force is over 0.15 eV/Å. A learned potential proposes how the ions follow a strain or a field, and directions in which it slides are pinned. That can leave one cell's modulus a fifth too high. The moduli are Voigt's averages, an upper bound. Neighbours are counted within 1.32 times the cation's usual distance to its three nearest anions, and their means are over the cations. The mean bond length averages each kind of bond's median. The formation energy is from the elements' crystals and molecules, whose runs had their own cutoff and k-meshes, with no correction. The electrons' responses are plain r²SCAN's. The spectrum is of independent electrons on a finer mesh, with the empty bands raised by HSE06's shift. Tauc's line is fitted where α is 30,000 to 200,000 per cm, and no gap is given where it ends well below the cells' lowest transitions. The index is at 633 nm, from ε∞ in a finite field, with that spectrum's dispersion.", "check_against_measurements": {"summary": "Against measurements on dense films and bulk glasses of oxides and oxynitrides, this method's mean error, and its root-mean-square error in a change, were: density 1% low and 5% (45 cases); Young's modulus 18% low and 21% (29 cases); index 1% high and 3% (34 cases); dielectric constant κ 3% low and 37% (76 cases); Tauc gap 13% low and 23% (31 cases, and 1 with no value). Over amorphous materials of all sorts, they were 1% high and 2% for 50 bond lengths, and 1% high and 13% for 53 coordination numbers. No formation energy or thermal conductivity was compared.", "properties": {"density": {"bar": "met", "least_change_taken_as_resolved": "12%"}, "Young's modulus": {"bar": "missed, with an error in a change of 21% (23% among films), against a bar of 11% and 64% for predicting no change", "least_change_taken_as_resolved": "26%"}, "refractive index": {"bar": "missed, with an error in a change of 4.1% among films, against a bar of 3.5% and 19% for predicting no change", "least_change_taken_as_resolved": "7%"}, "dielectric constant κ": {"bar": "missed, with an error in a change of 37% (45% among films), against a bar of 15% and 90% for predicting no change", "least_change_taken_as_resolved": "57%"}, "Tauc gap": {"bar": "missed, with an error in a change of 23%, against a bar of 9% and 39% for predicting no change", "least_change_taken_as_resolved": "26%"}, "mean bond length": {"bar": "missed, with an error in a change of 2.7% among films, against a bar of 2% and 22% for predicting no change", "least_change_taken_as_resolved": "4%"}, "mean coordination number": {"bar": "missed, with an error in a change of 13% (15% among films), against a bar of 10% and 69% for predicting no change", "least_change_taken_as_resolved": "17%"}}}, "atoms_in_the_cell": {"Al": 3, "Hf": 26, "Nb": 5, "O": 69}, "density_g_per_cm3": 8.076, "youngs_modulus_gpa": 127.384, "mean_coordination": 6.176, "mean_bond_length_angstrom": 2.067, "formation_energy_ev_per_atom": -3.534, "static_dielectric_constant": 17.699, "refractive_index": 2.072, "tauc_gap_ev": 4.55, "bulk_modulus_gpa": 125.144, "shear_modulus_gpa": 47.876, "electronic_dielectric_constant": 4.155, "hse06_gap_between_levels_at_gamma_ev": 4.171, "failures": [], "structure_from_the_learned_potential": {"cubic_cell_side_angstrom": 10.917, "positions_angstrom": {"Al": [[9.701, 5.291, 6.667], [4.011, 10.129, 10.335], [0.68, 6.738, 1.139]], "Hf": [[4.865, 3.39, 1.994], [4.736, 6.754, 4.35], [6.311, 6.368, 7.34], [1.135, 2.534, 7.217], [7.68, 2.738, 7.113], [6.375, 6.425, 1.415], [9.736, 1.357, 9.181], [4.307, 1.397, 7.492], [4.789, 9.313, 2.227], [10.338, 6.694, 4.184], [6.915, 0.835, 10.908], [7.394, 10.181, 7.362], [1.247, 10.173, 7.849], [10.151, 3.137, 4.481], [0.798, 4.784, 9.428], [9.591, 10.053, 5.029], [6.547, 8.439, 10.012], [7.027, 0.978, 3.882], [6.348, 4.057, 9.802], [2.027, 1.367, 2.251], [3.228, 2.306, 10.219], [2.374, 3.861, 4.825], [9.674, 1.434, 1.832], [2.145, 6.533, 7.109], [3.571, 6.192, 10.583], [4.428, 8.869, 7.225]], "Nb": [[9.292, 4.682, 1.237], [9.716, 7.667, 8.019], [2.001, 9.182, 4.455], [7.223, 4.451, 4.065], [1.058, 10.08, 0.187]], "O": [[0.58, 4.677, 4.29], [5.694, 10.071, 0.467], [9.222, 9.245, 6.911], [7.643, 0.817, 2.002], [10.839, 10.518, 9.624], [7.202, 10.368, 9.381], [8.746, 8.121, 9.414], [3.123, 3.124, 3.176], [7.689, 2.426, 9.333], [4.825, 7.572, 0.582], [8.972, 0.706, 0.016], [2.39, 10.797, 3.604], [6.267, 5.348, 5.408], [5.356, 5.182, 3.058], [9.79, 3.078, 0.478], [1.64, 1.28, 0.227], [7.852, 5.595, 2.68], [0.079, 0.836, 7.481], [2.377, 6.397, 1.139], [8.405, 6.588, 6.954], [0.248, 10.877, 1.783], [5.519, 7.805, 5.787], [9.298, 8.378, 4.156], [7.078, 4.489, 7.883], [2.336, 9.953, 9.597], [6.166, 2.838, 3.413], [0.401, 2.415, 2.693], [0.074, 6.544, 6.098], [7.627, 10.582, 5.313], [0.527, 8.362, 0.527], [3.159, 2.632, 6.281], [6.606, 8.328, 7.883], [4.73, 3.189, 8.978], [10.385, 6.103, 2.277], [2.7, 8.282, 6.098], [1.568, 4.561, 7.35], [4.573, 8.838, 9.259], [3.604, 8.323, 3.629], [2.08, 6.414, 9.177], [7.753, 4.999, 0.252], [10.739, 5.538, 0.069], [0.917, 2.326, 5.233], [3.801, 1.875, 1.227], [5.482, 10.581, 7.003], [9.853, 3.491, 6.655], [5.92, 7.737, 2.94], [6.168, 2.652, 0.525], [0.955, 7.986, 3.558], [3.102, 9.956, 1.037], [9.424, 0.907, 3.91], [7.493, 7.795, 0.692], [7.972, 2.812, 5.032], [4.985, 4.877, 0.504], [5.484, 10.784, 3.327], [10.226, 5.745, 8.373], [0.681, 8.231, 7.987], [9.034, 5.124, 4.878], [8.925, 3.388, 2.761], [5.961, 2.093, 6.575], [3.089, 10.556, 7.095], [3.129, 5.7, 5.2], [4.146, 6.682, 7.591], [2.407, 1.68, 8.513], [2.528, 4.191, 10.409], [6.064, 6.249, 9.445], [4.585, 0.758, 9.623], [0.637, 9.911, 5.645], [8.552, 0.957, 7.55], [0.061, 2.94, 9.035]]}}, "structure_relaxed_by_dft": {"cubic_cell_side_angstrom": 10.895, "positions_angstrom": {"Al": [[9.677, 5.279, 6.656], [3.995, 10.099, 10.33], [0.688, 6.713, 1.123]], "Hf": [[4.834, 3.393, 1.979], [4.739, 6.738, 4.346], [6.298, 6.356, 7.327], [1.137, 2.519, 7.196], [7.68, 2.733, 7.094], [6.363, 6.411, 1.412], [9.717, 1.363, 9.178], [4.317, 1.404, 7.467], [4.783, 9.285, 2.236], [10.317, 6.683, 4.173], [6.897, 0.832, 0.002], [7.396, 10.148, 7.364], [1.243, 10.171, 7.83], [10.129, 3.138, 4.459], [0.817, 4.767, 9.4], [9.564, 10.03, 5.023], [6.534, 8.425, 10.009], [7.015, 0.99, 3.902], [6.326, 4.043, 9.779], [2.015, 1.372, 2.255], [3.207, 2.275, 10.194], [2.368, 3.863, 4.818], [9.65, 1.416, 1.829], [2.142, 6.515, 7.079], [3.601, 6.202, 10.498], [4.422, 8.859, 7.22]], "Nb": [[9.277, 4.671, 1.218], [9.71, 7.644, 8.015], [2.011, 9.176, 4.463], [7.204, 4.44, 4.038], [1.054, 10.06, 0.192]], "O": [[0.577, 4.682, 4.284], [5.674, 10.052, 0.48], [9.21, 9.218, 6.901], [7.611, 0.847, 2.007], [10.816, 10.497, 9.59], [7.188, 10.346, 9.38], [8.72, 8.116, 9.394], [3.1, 3.134, 3.154], [7.682, 2.424, 9.323], [4.828, 7.575, 0.596], [8.958, 0.685, 0.024], [2.403, 10.794, 3.616], [6.258, 5.345, 5.392], [5.347, 5.171, 3.046], [9.773, 3.057, 0.469], [1.601, 1.29, 0.227], [7.846, 5.593, 2.667], [0.054, 0.838, 7.448], [2.389, 6.391, 1.086], [8.387, 6.576, 6.946], [0.261, 10.857, 1.802], [5.512, 7.799, 5.782], [9.265, 8.362, 4.142], [7.056, 4.477, 7.869], [2.331, 9.949, 9.581], [6.146, 2.836, 3.391], [0.381, 2.424, 2.688], [0.073, 6.532, 6.092], [7.607, 10.557, 5.324], [0.515, 8.344, 0.534], [3.159, 2.629, 6.263], [6.576, 8.309, 7.879], [4.722, 3.152, 8.926], [10.381, 6.072, 2.271], [2.697, 8.267, 6.1], [1.558, 4.546, 7.319], [4.545, 8.798, 9.26], [3.597, 8.302, 3.631], [2.065, 6.41, 9.141], [7.73, 4.978, 0.24], [10.726, 5.518, 0.056], [0.924, 2.33, 5.212], [3.779, 1.855, 1.222], [5.481, 10.568, 7.033], [9.82, 3.478, 6.649], [5.916, 7.72, 2.947], [6.131, 2.647, 0.519], [0.963, 7.97, 3.571], [3.078, 9.938, 1.041], [9.388, 0.907, 3.91], [7.501, 7.773, 0.696], [7.962, 2.81, 5.014], [4.977, 4.876, 0.495], [5.479, 10.759, 3.343], [10.209, 5.723, 8.36], [0.687, 8.22, 7.974], [9.009, 5.113, 4.873], [8.901, 3.396, 2.753], [5.966, 2.084, 6.507], [3.085, 10.539, 7.05], [3.125, 5.701, 5.201], [4.152, 6.665, 7.595], [2.401, 1.636, 8.483], [2.561, 4.184, 10.35], [6.018, 6.229, 9.443], [4.579, 0.748, 9.619], [0.629, 9.885, 5.642], [8.525, 0.951, 7.547], [0.085, 2.929, 9.018]]}}, "run_times": ["melt and quench on the learned potential PET-MAD-S 1.6 (with VASP's single points, to correct its pressure), 6 runs (98 to 103 atoms): 6,645 to 8,785 s each on 4 vCPUs (AMD EPYC).", "r²SCAN+rVV10 relaxation in VASP, 6 runs (98 to 103 atoms): 451 to 1,368 s each on 16 vCPUs (AMD EPYC, Intel Xeon).", "r²SCAN response to a field in VASP, 4 runs (98 to 103 atoms): 1,246 to 2,155 s each on 16 vCPUs (AMD EPYC, Intel Xeon).", "r²SCAN+rVV10 force constants in VASP, 4 runs (98 to 103 atoms): 763 to 1,267 s each on 16 vCPUs (AMD EPYC, Intel Xeon).", "r²SCAN+rVV10 elastic constants in VASP, 6 runs (98 to 103 atoms): 1,220 to 1,778 s each on 16 vCPUs (AMD EPYC, Intel Xeon).", "HSE06 levels in VASP, 4 runs (98 to 103 atoms): 228 to 371 s each on 16 vCPUs (AMD EPYC).", "r²SCAN optical spectrum in VASP, 4 runs (98 to 103 atoms): 604 to 968 s each on 16 vCPUs (AMD EPYC)."]}